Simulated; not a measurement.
{"formula": "Tl2Cu2ZrSe4", "space_group": "C2/m", "property": "orbital make-up of the electronic states", "method": {"name": "r²SCAN, with Löwdin's projections of the states", "program": "our DFT code", "known_error": "In our tests on 61 crystals, our DFT code and VASP agreed within 0.05 eV on a centre and 1 point on a share nine times in ten, but another choice of orbitals often changes a share by 10 to 60% of itself, and typically moves a centre by 0.1 eV, or by 0.3 for an early metal's d and 0.7 for a metal's p."}, "notes": ["Our DFT code projects the states on free atoms' orbitals, made orthogonal by Löwdin's method, and our own script averages over energy, so counts and shares are approximate.", "A shell's centre is the mean energy of the middle 80% of its filled states, over all its element's atoms, and its marks are the means around their 10% and 90% points. Its count includes its share of the bonds, so a formally empty shell has one too.", "Energies are from the valence-band top, and states are counted down to −12 eV, or −17 for Tl 6s, Tl 6p, Zr 4d and Se 4p. A shell may have gaps between its marks, so its centre is a mean and needn't be a level. Weight in a distant band can pull a mark far out, and the centre too.", "The shares of the highest filled and the lowest empty state are means over any states that are degenerate with them. Those within 0.3 eV can differ, since a flatter band nearby can outweigh that state.", "The rest of the states lies in shells that aren't named, such as most elements' outer s, or in no orbital, as between the atoms. Most metals' empty p shells aren't projected on, so their neighbours' counts and shares take in part of that weight.", "These states are calculated without spin–orbit coupling, which would split Se 4p and Tl 6p.", "The remaining notes are on the crystal's structure and ground state.", "r²SCAN puts Cu's and Ag's filled d levels too high, so such a compound's gap is typically 0.6 to 1.1 eV too narrow, and can close."], "structure": {"cell": {"a": 14.376, "b": 3.921, "c": 7.968, "beta": 108.67}, "sites": [["Tl", "4i", 0.1391, 0, 0.5739], ["Cu", "4i", 0.3173, 0, 0.0129], ["Zr", "2a", 0, 0, 0], ["Se", "4i", 0.1962, 0, 0.1816], ["Se", "4i", 0.4815, 0, 0.2248]], "relaxed_in": "r²SCAN", "starting_structure": "a calculated one from the Alexandria database"}, "values": {"filled_shells": {"Tl 6s": {"electrons_per_atom": 1.9, "centre_eV": -5.44, "lower_mark_eV": -7.0, "upper_mark_eV": -2.5}, "Tl 6p": {"electrons_per_atom": 1.0, "centre_eV": null, "lower_mark_eV": null, "upper_mark_eV": -1.4}, "Cu 3d": {"electrons_per_atom": 9.7, "centre_eV": -2.42, "lower_mark_eV": -3.9, "upper_mark_eV": -1.1}, "Zr 4d": {"electrons_per_atom": 2.7, "centre_eV": null, "lower_mark_eV": null, "upper_mark_eV": -1.3}, "Se 4p": {"electrons_per_atom": 4.7, "centre_eV": -3.42, "lower_mark_eV": -5.6, "upper_mark_eV": -1.0}}, "shares_within_0.3_eV_of_the_valence_band_top_percent": {"Se 4p": 54, "Cu 3d": 36, "Zr 4d": 5, "Tl 6p": 2, "Tl 6s": 1, "the rest": 2}, "shares_within_0.3_eV_of_the_conduction_band_bottom_percent": {"Zr 4d": 74, "Se 4p": 13, "Tl 6p": 3, "Cu 3d": 3, "the rest": 7}, "shares_of_the_highest_filled_state_percent": {"Se 4p": 61, "Cu 3d": 36, "Tl 6p": 2, "the rest": 1}, "shares_of_the_lowest_empty_state_percent": {"Zr 4d": 75, "Se 4p": 7, "Tl 6p": 6, "Cu 3d": 2, "the rest": 10}}, "ground_state": {"method": "r²SCAN", "program": "our DFT code", "energy_above_hull_meV_per_atom": 3, "magnetic_order": "none"}, "notes_on_the_results": {"notes": ["Part of Tl 6p lies far down, among the s bands, which pull its lower mark down to −13.7 eV, and can pull its centre too, which comes out at −5.42 eV, so neither is given as a value.", "Part of Zr 4d lies far down, among the s bands, which pull its lower mark down to −9.5 eV, and can pull its centre too, which comes out at −3.58 eV, so neither is given as a value."]}, "run_times": {"this_property": ["Our DFT code, r²SCAN single point with density of states (9 atoms, 256 k-points, 1,800-point k-mesh for the density of states): 24 s on 16 vCPUs (AMD EPYC)."]}}